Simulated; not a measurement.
{"formula": "CoO", "space_group": "Fm-3m", "property": "permittivity and refractive index", "units": {}, "notes": ["The starting structure is a measured one from the Crystallography Open Database, with 2 atoms in the primitive cell.", "The ground states with a U are in r²SCAN+U (U = 2.3 eV on Co) and PBE+U (U = 3.32 eV on Co).", "Each ground state has the lowest of a few collinear magnetic orders, which needn't be the real crystal's.", "A method without structure_from relaxed the crystal itself. Its time sums all of its runs on this crystal, with any search of magnetic orders. A method with structure_from starts from that ground state, whose runs its time leaves out, and so does one with relaxed_again_from, which then relaxes the crystal by its own method. Runs on elements and free atoms, which many crystals share, are mostly left out too. Machines differ, so like runs' times can differ severalfold. K-points are counted before symmetry."], "calculated": {"meta-GGAs": [{"method": "r²SCAN+D3, with HSE06's ε∞", "program": "our DFT code", "structure_from": "r²SCAN+D3", "calculation": "the dielectric response", "magnetic_order_of_its_ground_state": "antiferromagnetic", "caution": "Some of these results are doubtful; see the notes after them.", "values": {"static permittivity": 14.4}, "vCPU_hours": 2.8, "longest_run": "Our DFT code, HSE06 DFPT permittivity and Born charges with their ground state (4 atoms, 196 k-points, 256-point k-mesh for the field's response in a reduced basis, 2,160-point k-mesh for the sum of the electric susceptibility, 4×4×4 k-mesh for the exact exchange in that response, spin-polarised): 5.9 min on 16 vCPUs (Intel Xeon)", "time_is_shared_with": ["HSE06"], "notes_on_the_results": {"notes": ["D3's coefficients change steeply with this crystal's size, which may have given it a false cell, energy, modulus or magnetic order."]}}], "functionals with a Hubbard U": [{"method": "PBE+U", "program": "our DFT code", "structure_from": "PBE+U", "calculation": "the dielectric response", "magnetic_order_of_its_ground_state": "antiferromagnetic", "qualified_as": {"refractive index": "of the electrons alone, at long wavelengths", "birefringence": "of the electrons alone, at long wavelengths; in size"}, "values": {"static permittivity": 17.4, "electronic permittivity": 6.2, "refractive index": 2.49, "birefringence": 0.0128}, "vCPU_hours": 0.26, "longest_run": "Our DFT code, PBE+U DFPT Γ-point phonons, permittivity and Born charges with their ground state (4 atoms, 392 k-points, 392-point k-mesh for the field's response in a reduced basis, spin-polarised): 3.9 min on 4 vCPUs (Intel Xeon)"}, {"method": "PBEsol+U", "program": "our DFT code", "relaxed_again_from": "r²SCAN+U", "calculation": "the dielectric response", "magnetic_order_of_its_ground_state": "antiferromagnetic", "qualified_as": {"static permittivity": "on the crystal relaxed again in that, with a U of 3.32 eV on Co", "electronic permittivity": "on the crystal relaxed again in that, with a U of 3.32 eV on Co", "refractive index": "of the electrons alone, at long wavelengths, on the crystal relaxed again in that, with a U of 3.32 eV on Co", "birefringence": "of the electrons alone, at long wavelengths, on the crystal relaxed again in that, with a U of 3.32 eV on Co; in size"}, "values": {"static permittivity": 15.5, "electronic permittivity": 6.57, "refractive index": 2.56, "birefringence": 0.0}, "vCPU_hours": 0.2, "longest_run": "Our DFT code, PBEsol+U DFPT Γ-point phonons, permittivity and Born charges with their ground state (4 atoms, 392 k-points, 392-point k-mesh for the field's response in a reduced basis, spin-polarised): 1.9 min on 4 vCPUs (Intel Xeon)"}, {"method": "PBEsol+U", "program": "VASP 6.6.1", "relaxed_again_from": "r²SCAN+U", "calculation": "the dielectric response", "magnetic_order_of_its_ground_state": "antiferromagnetic", "qualified_as": {"static permittivity": "on the crystal relaxed again in that", "electronic permittivity": "on the crystal relaxed again in that", "refractive index": "of the electrons alone, at long wavelengths, on the crystal relaxed again in that", "birefringence": "of the electrons alone, at long wavelengths, on the crystal relaxed again in that; in size"}, "notes": ["VASP calculated the response to a field by perturbation theory, and the vibrations at Γ from displacements in PBEsol+U, for the crystal as our DFT code relaxed it, in its magnetic order and averaged over that order's domains."], "values": {"static permittivity": 14.6, "electronic permittivity": 6.46, "refractive index": 2.54, "birefringence": 0.0}}, {"method": "r²SCAN+U with independent particles and r²SCAN+U's gap", "program": "our DFT code", "structure_from": "r²SCAN+U", "calculation": "an absorption spectrum", "magnetic_order_of_its_ground_state": "antiferromagnetic", "values": {"electronic permittivity": 5.14}, "vCPU_hours": 0.27, "longest_run": "Our DFT code, r²SCAN+U single point with independent-particle optics (4 atoms, 864 k-points, 21 empty bands, spin-polarised): 3.8 min on 4 vCPUs (Intel Xeon)", "time_is_shared_with": ["r²SCAN+U with independent particles and r²SCAN+U's gap, at 589 nm", "r²SCAN+U with independent particles and r²SCAN+U's gap, at long wavelengths"]}, {"method": "r²SCAN+U with independent particles and r²SCAN+U's gap, at 589 nm", "program": "our DFT code", "structure_from": "r²SCAN+U", "calculation": "an absorption spectrum", "magnetic_order_of_its_ground_state": "antiferromagnetic", "qualified_as": {"birefringence": "in size"}, "values": {"refractive index": 2.38, "birefringence": 0.0394}, "vCPU_hours": 0.27, "longest_run": "Our DFT code, r²SCAN+U single point with independent-particle optics (4 atoms, 864 k-points, 21 empty bands, spin-polarised): 3.8 min on 4 vCPUs (Intel Xeon)", "time_is_shared_with": ["r²SCAN+U with independent particles and r²SCAN+U's gap", "r²SCAN+U with independent particles and r²SCAN+U's gap, at long wavelengths"]}, {"method": "r²SCAN+U with independent particles and r²SCAN+U's gap, at long wavelengths", "program": "our DFT code", "structure_from": "r²SCAN+U", "calculation": "an absorption spectrum", "magnetic_order_of_its_ground_state": "antiferromagnetic", "qualified_as": {"birefringence": "in size"}, "values": {"refractive index": 2.27, "birefringence": 0.0253}, "vCPU_hours": 0.27, "longest_run": "Our DFT code, r²SCAN+U single point with independent-particle optics (4 atoms, 864 k-points, 21 empty bands, spin-polarised): 3.8 min on 4 vCPUs (Intel Xeon)", "time_is_shared_with": ["r²SCAN+U with independent particles and r²SCAN+U's gap", "r²SCAN+U with independent particles and r²SCAN+U's gap, at 589 nm"]}, {"method": "r²SCAN+U, with HSE06's ε∞", "program": "our DFT code", "structure_from": "r²SCAN+U", "calculation": "the dielectric response", "magnetic_order_of_its_ground_state": "antiferromagnetic", "values": {"static permittivity": 13.7}, "vCPU_hours": 3.4, "longest_run": "Our DFT code, HSE06 DFPT permittivity and Born charges with their ground state (4 atoms, 64 k-points, 128-point k-mesh for the field's response in a reduced basis, 1,536-point k-mesh for the sum of the electric susceptibility, 48-point k-mesh for the exact exchange in that response, spin-polarised): 12 min on 16 vCPUs (Intel Xeon)", "time_is_shared_with": ["HSE06"]}, {"method": "r²SCAN+U, with HSE06's ε∞", "program": "VASP 6.6.1", "structure_from": "r²SCAN+U", "calculation": "the dielectric response", "magnetic_order_of_its_ground_state": "antiferromagnetic", "qualified_as": {"static permittivity": "with our DFT code's ε∞"}, "notes": ["The repeat took the electronic permittivity from our DFT code, so it doesn't test that."], "values": {"static permittivity": 13.1}}], "hybrid functionals": [{"method": "B3LYP", "program": "our DFT code", "structure_from": "B3LYP", "calculation": "the dielectric response", "magnetic_order_of_its_ground_state": "antiferromagnetic", "qualified_as": {"refractive index": "of the electrons alone, at long wavelengths", "birefringence": "of the electrons alone, at long wavelengths; in size"}, "values": {"static permittivity": 15.8, "electronic permittivity": 5.22, "refractive index": 2.29, "birefringence": 0.0}, "vCPU_hours": 1.5, "longest_run": "Our DFT code, B3LYP DFPT Γ-point phonons with their ground state (4 atoms, 500 k-points, spin-polarised): 4.3 min on 16 vCPUs (AMD EPYC)"}, {"method": "HSE06", "program": "our DFT code", "structure_from": "r²SCAN+U", "calculation": "the dielectric response", "magnetic_order_of_its_ground_state": "antiferromagnetic", "qualified_as": {"electronic permittivity": "on the structure from r²SCAN+U", "refractive index": "on the structure from r²SCAN+U, of the electrons alone, at long wavelengths", "birefringence": "on the structure from r²SCAN+U, of the electrons alone, at long wavelengths; in size"}, "values": {"electronic permittivity": 4.91, "refractive index": 2.22, "birefringence": 0.012}, "vCPU_hours": 3.3, "longest_run": "Our DFT code, HSE06 DFPT permittivity and Born charges with their ground state (4 atoms, 64 k-points, 128-point k-mesh for the field's response in a reduced basis, 1,536-point k-mesh for the sum of the electric susceptibility, 48-point k-mesh for the exact exchange in that response, spin-polarised): 12 min on 16 vCPUs (Intel Xeon)", "time_is_shared_with": ["r²SCAN+U, with HSE06's ε∞"]}, {"method": "HSE06", "program": "our DFT code", "structure_from": "HSE06", "calculation": "the dielectric response", "magnetic_order_of_its_ground_state": "antiferromagnetic", "qualified_as": {"refractive index": "of the electrons alone, at long wavelengths", "birefringence": "of the electrons alone, at long wavelengths; in size"}, "values": {"static permittivity": 13.6, "electronic permittivity": 4.92, "refractive index": 2.22, "birefringence": 0.0}, "vCPU_hours": 4.5, "longest_run": "Our DFT code, HSE06 DFPT permittivity and Born charges with their ground state (4 atoms, 196 k-points, 256-point k-mesh for the field's response in a reduced basis, 2,160-point k-mesh for the sum of the electric susceptibility, 4×4×4 k-mesh for the exact exchange in that response, spin-polarised): 12 min on 16 vCPUs (Intel Xeon)"}, {"method": "HSE06", "program": "our DFT code", "structure_from": "r²SCAN+D3", "calculation": "the dielectric response", "magnetic_order_of_its_ground_state": "antiferromagnetic", "qualified_as": {"electronic permittivity": "on the structure from r²SCAN+D3", "refractive index": "on the structure from r²SCAN+D3, of the electrons alone, at long wavelengths", "birefringence": "on the structure from r²SCAN+D3, of the electrons alone, at long wavelengths; in size"}, "caution": "Some of these results are doubtful; see the notes after them.", "values": {"electronic permittivity": 4.92, "refractive index": 2.22, "birefringence": 0.0}, "vCPU_hours": 1.7, "longest_run": "Our DFT code, HSE06 DFPT permittivity and Born charges with their ground state (4 atoms, 196 k-points, 256-point k-mesh for the field's response in a reduced basis, 2,160-point k-mesh for the sum of the electric susceptibility, 4×4×4 k-mesh for the exact exchange in that response, spin-polarised): 5.9 min on 16 vCPUs (Intel Xeon)", "time_is_shared_with": ["r²SCAN+D3, with HSE06's ε∞"], "notes_on_the_results": {"notes": ["D3's coefficients change steeply with this crystal's size, which may have given it a false cell, energy, modulus or magnetic order."]}}, {"method": "HSEsol", "program": "our DFT code", "structure_from": "HSEsol", "calculation": "the dielectric response", "magnetic_order_of_its_ground_state": "antiferromagnetic", "qualified_as": {"refractive index": "of the electrons alone, at long wavelengths", "birefringence": "of the electrons alone, at long wavelengths; in size"}, "values": {"static permittivity": 12.9, "electronic permittivity": 5.09, "refractive index": 2.26, "birefringence": 0.0}, "vCPU_hours": 6.1, "longest_run": "Our DFT code, HSEsol DFPT Γ-point phonons with their ground state (4 atoms, 500 k-points, spin-polarised): 18 min on 16 vCPUs (Intel Xeon)"}, {"method": "PBE0", "program": "our DFT code", "structure_from": "PBE0", "calculation": "the dielectric response", "magnetic_order_of_its_ground_state": "antiferromagnetic", "qualified_as": {"refractive index": "of the electrons alone, at long wavelengths", "birefringence": "of the electrons alone, at long wavelengths; in size"}, "values": {"static permittivity": 13.6, "electronic permittivity": 4.87, "refractive index": 2.21, "birefringence": 0.0}, "vCPU_hours": 5.0, "longest_run": "Our DFT code, PBE0 DFPT Γ-point phonons with their ground state (4 atoms, 500 k-points, spin-polarised): 16 min on 16 vCPUs (Intel Xeon)"}, {"method": "r²SCAN+U with independent particles and HSE06's gap", "program": "our DFT code", "structure_from": "r²SCAN+U", "calculation": "an absorption spectrum", "magnetic_order_of_its_ground_state": "antiferromagnetic", "values": {"electronic permittivity": 4.63}, "vCPU_hours": 0.81, "longest_run": "Our DFT code, r²SCAN+U single point with independent-particle optics (4 atoms, 864 k-points, 21 empty bands, spin-polarised): 11 min on 4 vCPUs (Intel Xeon)", "time_is_shared_with": ["r²SCAN+U with independent particles and HSE06's gap, at 589 nm", "r²SCAN+U with independent particles and HSE06's gap, at long wavelengths"]}, {"method": "r²SCAN+U with independent particles and HSE06's gap, at 589 nm", "program": "our DFT code", "structure_from": "r²SCAN+U", "calculation": "an absorption spectrum", "magnetic_order_of_its_ground_state": "antiferromagnetic", "qualified_as": {"birefringence": "in size"}, "values": {"refractive index": 2.21, "birefringence": 0.0251}, "vCPU_hours": 0.81, "longest_run": "Our DFT code, r²SCAN+U single point with independent-particle optics (4 atoms, 864 k-points, 21 empty bands, spin-polarised): 11 min on 4 vCPUs (Intel Xeon)", "time_is_shared_with": ["r²SCAN+U with independent particles and HSE06's gap", "r²SCAN+U with independent particles and HSE06's gap, at long wavelengths"]}, {"method": "r²SCAN+U with independent particles and HSE06's gap, at long wavelengths", "program": "our DFT code", "structure_from": "r²SCAN+U", "calculation": "an absorption spectrum", "magnetic_order_of_its_ground_state": "antiferromagnetic", "qualified_as": {"birefringence": "in size"}, "values": {"refractive index": 2.15, "birefringence": 0.0205}, "vCPU_hours": 0.81, "longest_run": "Our DFT code, r²SCAN+U single point with independent-particle optics (4 atoms, 864 k-points, 21 empty bands, spin-polarised): 11 min on 4 vCPUs (Intel Xeon)", "time_is_shared_with": ["r²SCAN+U with independent particles and HSE06's gap", "r²SCAN+U with independent particles and HSE06's gap, at 589 nm"]}], "GW and the Bethe–Salpeter equation": [{"method": "r²SCAN+U with independent particles and G₀W₀'s gap", "program": "Our DFT code; VASP 6.6.1", "structure_from": "r²SCAN+U", "calculation": "an absorption spectrum", "magnetic_order_of_its_ground_state": "antiferromagnetic", "values": {"electronic permittivity": 5.4}}, {"method": "r²SCAN+U with independent particles and G₀W₀'s gap, at 589 nm", "program": "Our DFT code; VASP 6.6.1", "structure_from": "r²SCAN+U", "calculation": "an absorption spectrum", "magnetic_order_of_its_ground_state": "antiferromagnetic", "qualified_as": {"birefringence": "in size"}, "notes": ["A shift to G₀W₀'s gap, with no excitons to draw the absorption back down, tends to make the index and its dispersion too low, most where the gap is wide."], "values": {"refractive index": 2.47, "birefringence": 0.0551}}, {"method": "r²SCAN+U with independent particles and G₀W₀'s gap, at long wavelengths", "program": "Our DFT code; VASP 6.6.1", "structure_from": "r²SCAN+U", "calculation": "an absorption spectrum", "magnetic_order_of_its_ground_state": "antiferromagnetic", "qualified_as": {"birefringence": "in size"}, "notes": ["A shift to G₀W₀'s gap, with no excitons to draw the absorption back down, tends to make the index and its dispersion too low, most where the gap is wide."], "values": {"refractive index": 2.32, "birefringence": 0.0281}}]}, "without_a_value": [{"methods": ["the dielectric response, on HSE06+D3 in our DFT code"], "why": "It ran, and gave no value of this that we count. Its report says: Permittivity: no result. Its electrons found their state only from a start with a U, so the response's own runs could settle in another."}, {"methods": ["the dielectric response, on r²SCANh in our DFT code"], "why": "It ran, and gave no value of this that we count. Its report says: Permittivity: no result. A magnet's response isn't set up here in r²SCANh, so the crystal was relaxed again in r²SCAN. Its cell is then 0.3% smaller, and its gap on the k-mesh is 0.91 eV."}, {"methods": ["the dielectric response, on r²SCAN0 in our DFT code"], "why": "It ran, and gave no value of this that we count. Its report says: Permittivity: no result. A magnet's response isn't set up here in r²SCAN0, so the crystal was relaxed again in r²SCAN. Its cell is then 0.4% smaller, and its gap on the k-mesh is 0.91 eV."}, {"methods": ["the dielectric response, on LDA in our DFT code"], "why": "Our set-up doesn't run it: A permittivity needs an insulator, and this crystal has no gap, or almost none. That goes by its ground state in LDA, and not by the real crystal."}, {"methods": ["the dielectric response, on PBEsol in our DFT code"], "why": "Our set-up doesn't run it: A permittivity needs an insulator, and this crystal has no gap, or almost none. That goes by its ground state in PBEsol, and not by the real crystal."}, {"methods": ["the dielectric response, on RPBE in our DFT code"], "why": "Our set-up doesn't run it: A permittivity needs an insulator, and this crystal has no gap, or almost none. That goes by its ground state in RPBE, and not by the real crystal."}, {"methods": ["the dielectric response, on revPBE in our DFT code"], "why": "Our set-up doesn't run it: A permittivity needs an insulator, and this crystal has no gap, or almost none. That goes by its ground state in revPBE, and not by the real crystal."}, {"methods": ["the dielectric response, on BLYP in our DFT code"], "why": "Our set-up doesn't run it: A permittivity needs an insulator, and this crystal has no gap, or almost none. That goes by its ground state in BLYP, and not by the real crystal."}, {"methods": ["the dielectric response, on revPBE+D3 in our DFT code"], "why": "Our set-up doesn't run it: A permittivity needs an insulator, and this crystal has no gap, or almost none. That goes by its ground state in revPBE+D3, and not by the real crystal."}, {"methods": ["the dielectric response, on r²SCAN in our DFT code"], "why": "It ran, and gave no value of this that we count. Its report says: Permittivity: no result. This run in r²SCAN, on its own k-mesh, didn't regain the gap that the ground state's run has."}, {"methods": ["the dielectric response, on r²SCAN+rVV10 in our DFT code"], "why": "It ran, and gave no value of this that we count. Its report says: Permittivity: no result. This run in r²SCAN+rVV10, on its own k-mesh, didn't regain the gap that the ground state's run has."}, {"methods": ["the dielectric response, on r²SCAN+D4 in our DFT code"], "why": "It ran, and gave no value of this that we count. Its report says: Permittivity: no result. This run in r²SCAN+D4, on its own k-mesh, didn't regain the gap that the ground state's run has."}, {"methods": ["the electrons' response (functional: pbesol)"], "why": "It ran, and gave no value of this that we count. Its report says: Electronic permittivity: no result. In PBEsol this magnet came out with no gap, or almost none. Its states weren't searched in that functional, so that needn't be the lowest."}, {"methods": ["the electrons' response (functional: r2scan)"], "why": "Our set-up doesn't run it: The response to a field isn't set up here in r²SCAN for a magnet."}, {"methods": ["the dielectric response, on PBE in our DFT code"], "why": "Our set-up doesn't run it: A permittivity needs an insulator, and this crystal has no gap, or almost none. That goes by its ground state in PBE, and not by the real crystal."}, {"methods": ["the dielectric response, on PBE+D3 in our DFT code"], "why": "Our set-up doesn't run it: A permittivity needs an insulator, and this crystal has no gap, or almost none. That goes by its ground state in PBE+D3, and not by the real crystal."}]}